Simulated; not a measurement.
{"formula": "KSnF3", "space_group": "P-1", "property": "Bader charges", "method": {"name": "r²SCAN, with Bader's analysis of the density", "program": "our DFT code", "known_error": "In our tests on over 100 crystals, our DFT code's and VASP's mean charges of an element differed by 0.01 e in the median, and by about 0.3 e at most, in perchlorates, where our DFT code's match a calculation with all the electrons."}, "notes": ["A Bader charge is not an oxidation state: in a salt it's usually smaller, and in an alloy it also counts how the atoms share the space.", "Our own script averages the atoms' charges, and gives any maximum of the density on a bond between two like atoms of a non-metal or metalloid to those atoms.", "The values leave out spin–orbit coupling.", "The remaining notes are on the crystal's structure and ground state.", "The gap of a halide in r²SCAN is typically 25 to 35% too narrow, by our tests."], "values": {"mean_charges_e": {"K": 0.9, "Sn": 1.52, "F": -0.81}, "mean_basin_volumes_Å3": {"K": 19.2, "Sn": 26.3, "F": 15.9}}, "structure": {"cell": {"a": 7.997, "b": 9.964, "c": 10.246, "alpha": 80.92, "beta": 72.6, "gamma": 73.89}, "sites": [["K", "2i", 0.0451, 0.3815, 0.3612], ["K", "2i", 0.2391, 0.5193, 0.9889], ["K", "2i", 0.244, 0.0102, 0.4895], ["K", "2i", 0.4468, 0.6506, 0.6086], ["Sn", "2i", 0.0378, 0.1215, 0.1449], ["Sn", "2i", 0.2326, 0.248, 0.7454], ["Sn", "2i", 0.2909, 0.7142, 0.257], ["Sn", "2i", 0.4736, 0.8557, 0.8701], ["F", "2i", 0.0508, 0.6343, 0.2341], ["F", "2i", 0.0623, 0.324, 0.0792], ["F", "2i", 0.0877, 0.8633, 0.3602], ["F", "2i", 0.1119, 0.8131, 0.6665], ["F", "2i", 0.2297, 0.778, 0.8951], ["F", "2i", 0.2413, 0.2743, 0.5429], ["F", "2i", 0.2444, 0.1389, 0.2463], ["F", "2i", 0.2632, 0.5767, 0.4273], ["F", "2i", 0.2671, 0.4455, 0.7401], ["F", "2i", 0.42, 0.3545, 0.1663], ["F", "2i", 0.4541, 0.7856, 0.3582], ["F", "2i", 0.4463, 0.9056, 0.6745]], "relaxed_in": "r²SCAN", "starting_structure": "a measured one from the Crystallography Open Database"}, "ground_state": {"method": "r²SCAN", "program": "our DFT code", "energy_above_hull_meV_per_atom": 0, "magnetic_order": "none"}, "run_times": {"this_property": ["Our DFT code, r²SCAN single point with Bader charges (40 atoms, 60 k-points): 44 s on 16 vCPUs (AMD EPYC)."]}}